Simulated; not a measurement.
{"formula": "Cs2CO3", "space_group": "P2_1/c", "property": "relaxed structure and ground state", "method": {"name": "rev-vdW-DF2", "program": "VASP 6.6.1", "in_general": "The crystal is relaxed with density functional theory in VASP, a plane-wave PAW code, using rev-vdW-DF2, a nonlocal van der Waals functional, with spin. DFT starts from a learned potential's guess (PET-MAD or PET-OMat) where that lies near the starting structure, and from the starting structure too where the guess goes far. A few collinear magnetic orders are tried wherever a moment survives, and the relaxation keeps the starting symmetry unless such an order lowers it. All this is at 0 K, for perfectly ordered crystals, without zero-point energy, spin–orbit coupling or a Hubbard U. VASP gives the energies, forces and stresses, and our own optimiser moves the atoms and the cell, with the stress corrected for the finite cutoff."}, "structure": {"cell": {"a": 6.096, "b": 10.129, "c": 8.129, "beta": 97.62}, "sites": [["Cs", "4e", 0.2431, 0.2016, 0.4827], ["Cs", "4e", 0.2538, 0.5875, 0.3256], ["C", "4e", 0.2671, 0.5726, 0.74], ["O", "4e", 0.1322, 0.6088, 0.8428], ["O", "4e", 0.2429, 0.0425, 0.1672], ["O", "4e", 0.4281, 0.6496, 0.7086]], "relaxed_in": "rev-vdW-DF2", "starting_structure": "a calculated one from the Materials Project", "before_relaxation": {"space_group": "P2_1/c", "cell": {"a": 6.166, "b": 10.399, "c": 7.989, "beta": 97.02}, "sites": [["Cs", "4e", 0.2385, 0.2163, 0.4773], ["Cs", "4e", 0.2582, 0.5834, 0.3183], ["C", "4e", 0.2542, 0.5803, 0.7367], ["O", "4e", 0.0982, 0.6262, 0.8141], ["O", "4e", 0.2415, 0.0364, 0.1774], ["O", "4e", 0.4234, 0.6504, 0.7154]]}}, "values": {"volume_Å3_per_atom": 20.73, "density_g_per_cm3": 4.35, "formation_energy_eV_per_atom": -1.863, "band_gap_eV": 3.4, "least_direct_gap_eV": 3.42, "magnetic_order": "none"}, "notes_on_the_results": {"notes": ["Relaxed Cs₂CO₃: space group P2_1/c, 24 atoms in the primitive cell, 20.73 Å³ per atom, 4.35 g/cm³", "Neighbours: Cs1 has 7 O at 3.00 to 3.78 Å and 2 C at 3.42 and 3.73 Å [1 more O at 4.00 Å]. Cs2 has 9 O (8 at 3.07 to 3.24 and 1 at 3.90 Å), 4 C at 3.36 to 3.54 Å and 2 Cs at 3.84 and 3.89 Å [1 more O at 4.37 Å]. C has 3 O (1 at 1.30 and 2 at 1.31 Å) and 5 Cs at 3.36 to 3.54 Å. O1 has 1 C at 1.30 Å and 7 Cs at 3.00 to 4.00 Å. O2 has 1 C at 1.31 Å and 5 Cs at 3.00 to 3.10 Å. O3 has 1 C at 1.31 Å and 5 Cs at 3.04 to 3.22 Å.", "DFT ends in this structure both from the starting structure and from a learned potential's guess.", "Formation energy: −1.863 eV per atom, from bcc Cs (space group Im-3m), graphite (space group P6_3/mmc) and O₂ molecules.", "Magnetism: no moments survive from a start with parallel spins.", "Band gap (rev-vdW-DF2): 3.40 eV, indirect, from a point near k = (0.24, 0, −0.17) to Γ. At their nearest, the two edges' k-points lie 0.27 Å⁻¹ apart. The least direct gap is 3.42 eV, at Γ. Here k is in the reciprocal axes of the conventional cell."]}, "run_times": {"this_calculation": ["The learned potential PET-MAD, first guess at the structure, which DFT may not use (24 atoms): 13 s on 4 vCPUs (Intel Xeon).", "VASP, rev-vdW-DF2 single point, 3 runs (24 atoms): from 77 s (12 k-points, spin-polarised, light settings) to 2.8 min (40 k-points) on 32 vCPUs (AMD EPYC), summing to 5.8 min.", "The learned potential PET-OMat, finite-difference Hessian to precondition DFT's relaxation, 3 runs (24 atoms): 9 to 16 s each on 4 vCPUs, summing to 40 s.", "VASP, rev-vdW-DF2 relaxation, 3 runs (24 atoms): from 4.0 min (8 k-points, 5 steps) to 18 min (12 k-points, 23 steps) on 32 vCPUs, summing to 34 min.", "VASP, rev-vdW-DF2 single point with band energies (24 atoms, 24 k-points, bands at 97 k-points): 7.5 min on 32 vCPUs (AMD EPYC).", "Together these used 25 vCPU-hours."]}}